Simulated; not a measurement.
{"formula": "Rb3Sc3ZrSe8", "space_group": "R-3m", "property": "spin–orbit splittings at the band edges", "method": {"name": "r²SCAN with spin–orbit coupling", "program": "dft", "known_error": "In our tests on 11 semiconductors with no atom heavier than tellurium, r²SCAN's split-off energies were typically 5% under the measured ones (in Carrier and Wei, arXiv:cond-mat/0403409), while its gaps are usually too narrow, and its spin splittings have had only one test against measurement (Sakano et al., arXiv:1205.3005)."}, "notes": ["The bands, and so the gap, were made self-consistent with spin–orbit coupling, with no atom moved.", "The crystal has an inversion, which with time reversal keeps every level twofold, so no band's spins are split.", "The remaining notes are on the crystal's structure and ground state.", "The gap in r²SCAN+rVV10 is typically 20 to 30% too narrow, by our tests."], "caution": "Some of these results are doubtful; see the notes after them.", "structure": {"cell": {"a": 7.844, "c": 24.005}, "sites": [["Rb", "9d", 0.5, 0, 0.5], ["Sc", "9e", 0.5, 0, 0], ["Zr", "3a", 0, 0, 0], ["Se", "6c", 0, 0, 0.2711], ["Se", "18h", 0.1665, 0.8335, 0.0627]], "relaxed_in": "r²SCAN+rVV10", "starting_structure": "a calculated one from the Alexandria database"}, "values": {"r²SCAN_gap_without_the_coupling_eV": 1.37, "r²SCAN_gap_with_the_coupling_eV": 1.23, "valence_top_at": "Γ", "conduction_bottom_at": "Γ", "valence_spin_splitting_meV": 0, "valence_spin_splitting_coefficient_α_eV_Å": 0, "conduction_spin_splitting_meV": 0, "conduction_spin_splitting_coefficient_α_eV_Å": 0}, "ground_state": {"method": "r²SCAN+rVV10", "program": "dft", "energy_above_hull_meV_per_atom": 1, "magnetic_order": "none"}, "notes_on_the_results": {"notes": ["Without the coupling, the valence edge at Γ has three levels within 653 meV. With it, the second pair of levels there lies 228 meV lower than the first, and the third 863 meV lower. The closest fit to one threefold level has a split-off energy of 424 meV. That doesn't count as a value, since levels so far apart may be unrelated, and fit by chance.", "Without the coupling, the conduction edge at Γ has three levels within 127 meV. With it, the second pair of levels there lies 124 meV higher than the first, and the third 136 meV higher. The closest fit to one threefold level has a split-off energy of 21 meV. That doesn't count as a value, since unrelated levels can fit so small an energy by chance."]}, "run_times": {"this_property": ["r²SCAN single point, 2 runs (15 atoms): 13 s (25 k-points) and 19 s (108 k-points) on 4 vCPUs (Intel Xeon).", "r²SCAN single point with band energies (15 atoms, 25 k-points, bands at 38 k-points): 9 s on 16 vCPUs (Intel Xeon).", "r²SCAN single point with band energies (15 atoms, 25 k-points, bands at 3 k-points): 13 s on 4 vCPUs (Intel Xeon).", "r²SCAN+SOC single point with band energies (15 atoms, 25 k-points, with a search for the band edges over many further k-points): 19 s on 16 vCPUs (Intel Xeon).", "Together these used 10 vCPU-minutes."]}}